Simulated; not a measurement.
{"material": "amorphous C₈₀H₂₀ at 2.796 g/cm³", "nominal_atomic_percent": {"C": 80.0, "H": 20.0}, "how_its_cells_were_made": "Learned potentials (NEPs) cooled 6 melts of about 117 atoms (starting temperature 4000 K) at 8.8 to 140 K/ps, at the stated density. Of several coolings of each, the amorphous one of lowest energy was annealed by the learned potential PET-MAD. The amorphous ones were 6 from NEP89. VASP, in r²SCAN+rVV10 without spin, then relaxed each glass's atoms at 0 K. Springs hindered gas molecules from forming while it was hot. The density is an input. So fast a quench leaves far more dangling bonds than a real film has, and the composition may really crystallise or unmix.", "cell": "Number 1 of 6. One cell's values scatter about the glass's.", "atoms_in_the_cell": {"C": 95, "H": 24}, "structure": {"method": "A learned potential's quench, last relaxed in r²SCAN+rVV10 by our DFT code.", "cubic_cell_side_angstrom": 8.845, "positions_angstrom": {"C": [[5.74, 0.04, 4.61], [2.68, 8.08, 4.93], [6.52, 2.16, 4.18], [4.87, 6.11, 4.21], [0.83, 7.28, 6.68], [1.94, 5.38, 3.76], [1.56, 3.21, 2.06], [1.82, 8.12, 7.6], [3.67, 0.36, 2.82], [6.59, 3.49, 4.65], [6.34, 6.39, 4.58], [2.86, 2.74, 2.67], [7.29, 1.36, 6.24], [8.04, 5.39, 7.71], [8.25, 1.63, 0.08], [7.14, 3.62, 6.1], [2.54, 5.73, 5.19], [4.29, 6.9, 3.13], [1.48, 1.04, 3.78], [1.7, 4.49, 1.13], [8.5, 2.78, 7.99], [5.56, 1.92, 3.17], [6.76, 7.79, 4.2], [7.35, 5.61, 3.74], [4.47, 6.46, 1.83], [7.92, 3.58, 2.41], [3.42, 3.63, 6.69], [0.13, 1.34, 1.27], [4.98, 5.6, 6.53], [7.0, 7.34, 6.83], [0.8, 4.45, 4.16], [7.41, 5.04, 6.44], [1.49, 1.8, 1.45], [8.14, 4.34, 1.12], [3.15, 3.54, 8.17], [3.21, 7.91, 3.42], [0.65, 2.42, 5.58], [6.99, 7.62, 2.77], [3.12, 7.41, 7.27], [4.93, 8.62, 5.87], [5.91, 8.4, 7.0], [2.09, 4.34, 8.53], [2.4, 7.61, 1.16], [0.43, 2.04, 4.09], [0.42, 3.32, 3.14], [6.26, 3.92, 8.5], [1.83, 0.79, 7.4], [6.44, 6.1, 6.07], [7.62, 6.45, 2.55], [1.51, 7.93, 0.19], [2.4, 1.3, 2.65], [5.08, 3.75, 4.89], [6.65, 8.84, 0.76], [1.58, 1.27, 6.04], [8.32, 8.1, 4.64], [6.5, 0.87, 7.35], [3.71, 7.12, 0.82], [8.4, 0.6, 2.29], [4.8, 5.85, 7.99], [4.93, 0.75, 3.48], [6.94, 4.28, 3.34], [0.05, 0.56, 3.69], [3.77, 7.67, 5.89], [0.42, 5.18, 1.32], [5.5, 1.96, 7.5], [5.42, 5.05, 0.12], [5.89, 3.36, 7.11], [4.63, 1.76, 8.49], [0.62, 5.96, 7.53], [7.42, 6.71, 8.16], [7.77, 4.12, 8.59], [4.73, 4.67, 3.79], [0.15, 6.21, 2.09], [0.45, 6.92, 4.37], [5.21, 2.9, 2.24], [1.25, 3.74, 5.38], [8.35, 7.96, 6.22], [7.17, 0.83, 8.66], [8.15, 2.53, 6.48], [6.66, 1.14, 5.04], [4.04, 6.25, 5.46], [2.06, 0.58, 5.01], [3.84, 2.8, 0.23], [4.82, 4.11, 6.33], [1.6, 7.0, 5.36], [7.27, 8.74, 1.96], [3.98, 6.91, 8.35], [1.16, 6.63, 3.08], [5.28, 5.33, 1.48], [1.64, 4.98, 7.41], [2.12, 7.53, 2.54], [5.61, 4.33, 2.59], [8.63, 5.57, 4.48], [2.26, 4.5, 6.13], [3.92, 2.86, 1.66]], "H": [[2.79, 1.14, 7.75], [6.63, 6.61, 0.02], [7.44, 2.64, 2.18], [1.08, 1.18, 8.05], [8.4, 0.1, 6.68], [3.73, 4.54, 3.51], [8.15, 7.31, 8.66], [0.52, 8.21, 0.51], [4.58, 0.8, 0.13], [2.7, 6.42, 7.12], [4.54, 2.81, 4.76], [2.04, 1.78, 0.52], [4.46, 0.75, 6.08], [8.37, 5.37, 5.58], [6.12, 3.14, 0.41], [0.8, 6.32, 8.55], [5.32, 8.1, 7.85], [3.35, 2.63, 6.26], [2.58, 4.97, 3.03], [3.98, 0.13, 1.78], [2.56, 5.06, 1.49], [3.13, 3.06, 3.67], [0.7, 3.04, 8.01], [5.81, 8.2, 0.6]]}}, "density": {"method": "It's an input.", "g_per_cm3": 2.8}, "pressure": {"method": "The static pressure at that density, in r²SCAN+rVV10 by our DFT code.", "known_error": "It was within 1.5 GPa of VASP's in 19 films. It depends on the quench, and isn't a prediction of a deposited film's stress.", "caution": "Some of these results are doubtful; see the notes after them.", "gpa": 19.0, "notes_on_the_results": {"caution": ["At this density the quenched network is strongly compressed, so the values below aren't those of a film that is free of stress."]}}, "thermal_conductivity": {"method": "Calculated by the harmonic theory of Allen and Feldman, in r²SCAN+rVV10 without spin, by our plane-wave PAW DFT code. That relaxed the cell's atoms again at its volume, to 0.003 eV/Å, and found its force constants by perturbation theory, at 500 eV and the k-point (¼, ¼, ¼). They were interpolated to 4×4×4 wavevectors. The long-ranged forces of the Born charges are left out in this cell, where the filled and empty levels at that k-point, which may be a defect's, lie within 0.5 eV, and the levels there are smeared by 0.05 eV. A mode's diffusivity sums its couplings to the others by the heat flux, and we gave that sum's delta function a Gaussian's standard deviation of 2.9 meV, which is four spacings of the lower half of the modes. The modes have Bose–Einstein statistics, and the structure is frozen at every temperature. Anharmonicity, the long free paths of sound waves, any electrons' heat and a film's interfaces are left out.", "known_error": "It failed its check, and can read far too low. For 17 films of silicon nitride, silicon and carbon at room temperature, it gave a median 0.7 of the measured value, and 0.4 to 1.0 for eight in ten. It told them apart no better than one constant does. Hydrogenated silicon came out at a third of the measured value, and a bulk diamond-like carbon at under a tenth. Three carbon films read 0.8 to 1.5 at room temperature, and 0.4 to 0.9 at 100 K.", "cautions": ["Some of these results are doubtful; see the notes after them."], "at_300_k_w_per_m_k": 1.93, "along_x_y_and_z_at_300_k_w_per_m_k": [1.74, 1.76, 2.28], "by_temperature_w_per_m_k": {"100 K": 0.449, "150 K": 0.846, "200 K": 1.25, "250 K": 1.61, "300 K": 1.93, "400 K": 2.41, "500 K": 2.74, "600 K": 2.96}, "notes_on_the_results": {"cautions": ["In this cell, halving or doubling the Gaussian changes the value at 300 K by 14%.", "In this cell, halving or doubling the Gaussian changes the value at 100 K by 42%."]}}, "run_times": ["r²SCAN+rVV10 relaxation, perturbation theory and Allen–Feldman sums in our DFT code (119 atoms): 393 s on 16 vCPUs (AMD EPYC)."]}